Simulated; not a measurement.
{"molecule": "ZnS", "what": "The cross section and rate for the ionisation of zinc monosulfide by electrons, with its polarisability, in the gas", "formula": "SZn", "about": "Each species is calculated as one molecule in vacuum, in its lowest form found. Molecules are chosen to fill series, and some have never been made.", "series": ["The ions of MS, in the gas"], "method": {"structure": "The lowest form found of the neutral, a singlet, from starts that the learned potential OrbMol-v2 proposed. It was relaxed in ωB97X-D3(BJ), in PySCF.", "cross_section": "The binary-encounter-Bethe (BEB) model of Kim and Rudd (Phys. Rev. A 50, 3954), a formula with no fitted constant, on the binding and kinetic energies of Hartree–Fock orbitals from PySCF 2.15.1. Those are in def2-TZVP. The level with the largest share (96%) of the orbital that ωB97X-D3(BJ)'s ion lacks is moved to ωB97M-V's vertical ionisation energy, as is any that lies above that, and the others keep Hartree–Fock's energies, which are often too deep. The rates depend strongly on those levels, so they're rougher than the peak. It's the total over all the ions that a collision gives, but leaves out excitation followed by autoionisation. Orbitals of like energies are listed together. Atoms beyond Ne have that basis uncontracted, and SBKJC core potentials, after Huo and Kim (Chem. Phys. Lett. 319, 576). Ionisation from those cores is left out.", "on_G₀W₀'s_levels": "The same sum, on ωB97X-D3(BJ)'s orbitals in that basis, with their binding energies from PySCF's G₀W₀ (density-fitted, by analytic continuation), and with no level moved. Each estimates a band of the photoelectron spectrum, without spin–orbit coupling, though beyond about 20 eV a real band often breaks up into satellites. Levels that DFT puts deeper than 40 eV only keep DFT's energies, and are marked so. A level's make-up is Löwdin's, in the free atoms' orbitals.", "dipole_and_polarisability": "ωB97M-V without its VV10 term, in PySCF, with all electrons in x2c-TZVPPall and diffuse functions. The polarisability is the electronic part alone, from the dipole in small static fields."}, "checks_against_measurements": ["On 13 measured peak cross sections of main-group molecules (etchants, CO2 and halides of Si, Ga, Ge and Sn), BEB on Hartree–Fock's levels is off by a mean of 1.54 Å² (20.6%), and it misses the limits that were set beforehand (20% in values, 50% in their differences, and 85% of those with the right sign). Its mean signed error is -9.8%, and its largest is 3.71 Å². Its differences between related molecules are 38% off, and 10 of the 11 that are clearly not zero have the right sign. On those 13, BEB on G₀W₀'s levels is off by 22.7%, and misses the limits too. On 7 more (alcohols, oxides of nitrogen and C2H2), which are too few to judge, the two are off by 12.5% and 20.6%, or 16.1% and 19.5% with a rough value for SiMe4.", "The rates, and the cross sections away from the peak, aren't checked.", "On 240 measured photoelectron bands up to 20 eV, of 50 small closed-shell molecules with no metal (matched in order), G₀W₀ is off by a mean of 0.24 eV (1.6%) and at most 1.0 eV, which passes the limit of 3% that was set beforehand. On 58 measured first bands of closed shells, many with heavy atoms, G₀W₀ is off by a mean of 0.15 eV (1.3%) and at most 0.5 eV, which passes the limit of 3% that was set beforehand. Radicals' aren't checked.", "On 16 measured polarisabilities (of hydrides, halides, three metallocenes and OsO4), ωB97M-V is off by a mean of 0.31 Å³ (3.6%), which passes the limit of 6% that was set beforehand, as do its trends. It had no case like this one, so this counts as unchecked."], "vertical_ionisation_energy_eV": {"ωB97M-V": 8.57, "PBE0-D3(BJ)": 8.59, "r²SCAN-D4": 8.69, "B2GP-PLYP-D3(BJ)": 8.66, "CCSD(T)": 8.73}, "Hartree–Fock_orbitals_[binding_eV,kinetic_eV,electrons]": [[8.7, 19.4, 4, "moved to the ionisation energy"], [10.5, 19.2, 2], [21.7, 137.7, 2], [23.2, 301.9, 8], [24.2, 171.3, 2], [107.8, 151.1, 6], [160.1, 79.2, 2]], "BEB_cross_section_Å²": {"10 eV": 0.739, "12 eV": 1.98, "15 eV": 3.62, "20 eV": 5.43, "30 eV": 7.27, "50 eV": 8.21, "70 eV": 8.06, "100 eV": 7.46, "200 eV": 5.73, "500 eV": 3.47, "1000 eV": 2.17}, "its_peak": {"eV": 54, "Å²": 8.22}, "BEB_rate_coefficient_for_Maxwellian_electrons_m³_per_s": {"kT = 2 eV": {"value": 8.9e-16, "with_the_methods'_highest_and_lowest_ionisation_energies": [8.1e-16, 8.9e-16]}, "kT = 3 eV": {"value": 5.1e-15, "with_the_methods'_highest_and_lowest_ionisation_energies": [4.7e-15, 5.1e-15]}, "kT = 5 eV": {"value": 2.3e-14, "with_the_methods'_highest_and_lowest_ionisation_energies": [2.2e-14, 2.3e-14]}, "kT = 10 eV": {"value": 8.5e-14, "with_the_methods'_highest_and_lowest_ionisation_energies": [8.2e-14, 8.5e-14]}}, "on_G₀W₀'s_levels": {"G₀W₀_levels_[binding_eV,kinetic_eV,electrons,make-up]": [[8.6, 21.8, 4, "95% S 3p"], [11.0, 21.6, 2, "52% S 3p, 38% Zn 4s"], [18.0, 262.4, 2, "84% Zn 3d"], [18.5, 302.9, 8, "100% Zn 3d"], [20.2, 45.3, 2, "76% S 3s"], [91.9, 150.4, 6, "100% Zn 3p", "DFT's"], [139.2, 78.8, 2, "100% Zn 3s", "DFT's"]], "BEB_cross_section_Å²": {"10 eV": 0.652, "12 eV": 1.71, "15 eV": 3.22, "20 eV": 4.99, "30 eV": 7.09, "50 eV": 8.27, "70 eV": 8.25, "100 eV": 7.74, "200 eV": 6.09, "500 eV": 3.75, "1000 eV": 2.37}, "its_peak": {"eV": 58, "Å²": 8.33}, "BEB_rate_coefficient_for_Maxwellian_electrons_m³_per_s": {"kT = 2 eV": 7.8e-16, "kT = 3 eV": 4.5e-15, "kT = 5 eV": 2.1e-14, "kT = 10 eV": 8.1e-14}, "agreement": "Its first level, at 8.63 eV, is 1% above ωB97M-V's vertical ionisation energy without its spin–orbit shift. Its peak is 1% above that on Hartree–Fock's levels, and its rate at kT = 3 eV is 11% below theirs."}, "in_ωB97M-V": {"dipole_moment_D": 5.65, "mean_polarisability_Å³": 8.91}, "atoms_in_ωB97X-D3(BJ)_Å": "Zn 0.000 0.000 0.000; S -1.669 0.359 1.133", "run_times": ["ωB97X-D3(BJ) relaxations of a neutral species, with its vibrations, and its single points in four functionals and with spin–orbit coupling, and its ions at that structure, its Hartree–Fock orbitals and its dipole in small fields, in PySCF (2 atoms): 77 s on 4 vCPUs (AMD EPYC).", "ωB97X-D3(BJ) single points of a neutral and its cation, with the neutral's Hartree–Fock orbitals and G0W0 levels, in PySCF (2 atoms): 13 s on 4 vCPUs (AMD EPYC)."]}